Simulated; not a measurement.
{"step": "SiH(CH3)2* → Si(CH3)2* + H*", "face": "Ni(111)", "about": "Part of a network of reactions for the thermal atomic layer deposition of Ni on itself. The slab was cut from the crystal at rev-vdW-DF2's lattice (a = 3.497 Å), and is 6.1 Å thick, with its lowest 50% of atoms held. It's a magnet in rev-vdW-DF2, with up to 0.7 μB on an atom, and the learned potentials that proposed its structures take no spin. In rev-vdW-DF2's tests of this slab with Cl, CO and an adatom, a finer k-mesh than the energies' moved an energy of adsorption by up to 0.01 eV (0.8%), a wider cell (where the site was the same) by 0.007 eV (0.4%), and more held layers by 0.01 eV (0.6%), where the percentages are of those energies' mean size. r²SCAN+rVV10 makes the clean slab a stronger magnet than rev-vdW-DF2 does (0.81 μB an atom against 0.65), and can stand apart on it: counted from CH₄ and H₂, it puts a C atom 0.48 eV higher, against at most 0.13 on the pure metals without spin.", "method": "Plane-wave PAW DFT in our DFT code. rev-vdW-DF2 made the structures and vibrations, from starts that learned potentials proposed, and r²SCAN+rVV10, optB88-vdW and RPBE are single points on those structures. optB88-vdW is close kin to rev-vdW-DF2, so their agreement shows little, and RPBE has no dispersion, so it binds large fragments too weakly. A star marks what is adsorbed. Each fragment is alone in its cell on a clean face, where a film that grows is crowded and rough. Energies are electronic, with no zero-point energy unless they say so. The slab is Ni64, with its lowest 32 atoms held, in a cell of 0.85 nm² by 22.5 Å, with a dipole correction. Its k-mesh is 2×2 shifted for structures and 3×3 shifted for energies, which are extrapolated from a Gaussian smearing of 0.2 eV. Each energy had a search for lower electronic states. rev-vdW-DF2's also tested for a magnet, and the other methods have spin only where it found one. Wavenumbers are with the slab held still, so by the reduced mass the stretch of a bond to one of its atoms is too low, by up to about half where that atom is much the lighter. Reactants and products are each at their lowest found, and apart, from runs that aren't among those timed here. Atoms count as bonded within 1.22 times the sum of their covalent radii plus 0.1 Å, and hollows of different stacking aren't told apart.", "search": "The learned potential PET-MAD began 18 scans and 40 guesses with the bonds half made, and refined the lowest, which it also tried at 24 other places. Another learned potential climbed from 32 copies of the lowest tops. DFT tried 2 of the lowest paths, and a lower one may exist. Moves between sites and conformers are taken to be faster than the step. One calculator jumped between all these structures, which is the likely cause of any warning on its trajectory's energy.", "known_errors": ["Against 15 barriers of small molecules on Ru, Rh, Ir and NiAl, derived from measurements (three are those of functionals that match molecular beams, one of them RPBE), the mean absolute error was 0.41 eV (46% of the mean size) in rev-vdW-DF2, 0.50 (55%) in r²SCAN+rVV10, 0.35 (39%) in optB88-vdW and 0.16 (18%) in RPBE. On average rev-vdW-DF2 put the 7 from the gas 0.56 eV (77%) too low, the 5 splittings on the surface 0.29 eV (31%) too low and the 3 recombinations 0.28 eV (22%) too high. In rev-vdW-DF2, 29 differences between them of over 0.2 eV (0.87 on average) were 58% off, and 86% had the right sign. So rev-vdW-DF2 missed our pass mark (0.2 eV and 25%, with differences under 50% off and 85% right in sign). RPBE met it. Trends between faces are barely tested. No measured case had a halogen, a precursor or a large ligand, or was on Mo or a silicide.", "A random 162 steps were searched again on PET-MAD alone, about three times as hard and from another seed. In rev-vdW-DF2 its top was over 0.1 eV lower (about 14% of a typical barrier) in 24, and that much higher in 11. Only 10 of the lower ones were converged saddles that lead to the products, and those were at most 0.5 eV lower.", "As a test of the program alone, VASP made r²SCAN+rVV10 single points on the same structures for 1099 steps of smaller fragments without spin. Its barriers differed from our DFT code's by a mean 0.004 eV (0.6% of their mean size), and by at most 0.03."], "outcome": "The top is a saddle that was converged on DFT's forces, with a negative curvature along its mode. DFT relaxations from its two sides gave the structures before and after it. Those could stop at 0.05 eV/Å, so either may be a shelf and no true minimum.", "top_above_the_reactants_eV": {"rev-vdW-DF2": 0.01, "r²SCAN+rVV10": 0.03, "optB88-vdW": 0.02, "RPBE": 0.02, "range": "0.02 eV, of values near zero (0.02 eV without RPBE)"}, "reaction_energy_eV": {"rev-vdW-DF2": -0.23, "r²SCAN+rVV10": -0.16, "optB88-vdW": -0.22, "RPBE": -0.2, "range": "0.07 eV, 35% of their mean size (0.07 eV without RPBE)", "signs": "agree"}, "rates": {"about": "By transition-state theory, at kT/h over the highest in free energy of the top and the two sides, with no tunnelling, diffusion or count of equivalent paths. Where two fragments meet, a constant is per site, and is to be multiplied by both coverages. The adsorbate's atoms vibrate harmonically on a rigid slab, with imaginary modes and those under 50 cm⁻¹ raised to that, which understates the entropy of what is loosely bound.", "°C": [200, 300, 400], "forward": "In every method its free energy only falls, so it's at the theory's ceiling of kT/h, about 1e13 per s.", "backward": {"rev-vdW-DF2_zero_point_change_to_the_top_eV": -0.04, "rev-vdW-DF2_prefactor_over_the_top_at_300_°C_per_s": "9.5e+12", "log10_rate_constant_per_s": {"rev-vdW-DF2": [10.4, 11.0, 11.4], "r²SCAN+rVV10": [11.2, 11.6, 11.9], "optB88-vdW": [10.5, 11.1, 11.4], "RPBE": [10.8, 11.3, 11.6], "range": [0.8, 0.6, 0.5], "range_without_RPBE": [0.8, 0.6, 0.5]}}}, "in_rev-vdW-DF2": {"apart": {"SiH(CH3)2*": "Si to 2 Ni; H to 1 Ni", "Si(CH3)2*": "Si to 3 Ni", "H*": "H to 3 Ni"}, "along_the_path": {"before": {"eV_against_the_top_on_the_structures_mesh": -0.01, "parting_Si5–H6_Å": 1.78, "bonded": "Si to 2 Ni; H to 1 Ni"}, "top": {"eV_against_the_top_on_the_structures_mesh": 0.0, "parting_Si5–H6_Å": 1.95, "bonded": "Si to 3 Ni; H to 1 Ni"}, "after": {"eV_against_the_top_on_the_structures_mesh": -0.26, "parting_Si5–H6_Å": 2.87, "bonded": "Si to 3 Ni; H to 3 Ni"}}, "at_the_top": {"bonds_to_the_slab_Å": {"Si5–Ni(s)": [2.24, 2.25, 2.84], "H6–Ni(s)": [1.52]}, "own_bonds_Å": {"C1–Si5": 1.89, "Si5–C7": 1.89}, "bader_charge_e": 0.35, "bader_charges_e": {"C1": -0.71, "Si5": 1.9, "C7": -0.71}, "work_function_eV": {"clean": 5.33, "with_it": 4.6}, "d_band_centre_of_the_bonded_atoms_when_clean_eV": -1.46, "moment_of_the_cell_μB": {"clean": 41.45, "with_it": 40.45}, "largest_move_of_a_slab_atom_Å": 0.09, "wavenumbers_cm-1": "317i 45 87 124 127 136 154 193 228 308 317 644 652 694 722 735 834 1215 1226 1375 1378 1387 1395 1723 2910 2915 2984 2994 2997 3000", "structure_Å": "C1 0.00 0.00 3.05; H2 0.88 -0.39 2.52; H3 0.34 0.75 3.78; H4 -0.46 -0.84 3.60; Si5 -1.30 0.77 1.92; H6 -0.41 2.45 1.48; C7 -2.63 1.43 3.10; H8 -3.11 0.57 3.59; H9 -3.41 2.01 2.59; H10 -2.16 2.06 3.87; Ni(s) -0.71 1.91 0.08; Ni(s) 0.51 -0.29 0.01; Ni(s) -1.98 -0.29 0.05"}}, "run_times": ["a search for a fragment's poses with the learned potential PET-MAD (74 atoms): 755 s on 16 vCPUs (Intel Xeon).", "a search for a step's saddles with the learned potential PET-MAD (74 atoms): 795 s on 16 vCPUs (AMD EPYC).", "rev-vdW-DF2 search for a saddle and its ends in our DFT code, with the learned potential PET-MAD choosing the steps (74 atoms): 759 s on 16 vCPUs (AMD EPYC).", "rev-vdW-DF2 relaxation of a slab in our DFT code (64 atoms): 78 s on 16 vCPUs (AMD EPYC).", "rev-vdW-DF2 single point on a slab in our DFT code, with a search for lower electronic states, 3 runs (64 to 74 atoms): 140 to 168 s each on 16 vCPUs (AMD EPYC, Intel Xeon).", "r²SCAN+rVV10 single point on a slab in our DFT code, with a search for lower electronic states, 2 runs (64 to 74 atoms): 409 to 550 s each on 16 vCPUs (AMD EPYC, Intel Xeon).", "optB88-vdW single point on a slab in our DFT code, with a search for lower electronic states, 2 runs (64 to 74 atoms): 158 to 161 s each on 16 vCPUs (AMD EPYC).", "RPBE single point on a slab in our DFT code, with a search for lower electronic states, 2 runs (64 to 74 atoms): 131 to 316 s each on 16 vCPUs (AMD EPYC, Intel Xeon).", "searches for saddles and their ends with a learned potential, and not DFT (74 atoms): 13 s on one shared H100.", "rev-vdW-DF2 force constants of an adsorbate by finite differences in our DFT code, 2 runs (74 atoms): 468 to 706 s each on 16 vCPUs (AMD EPYC, Intel Xeon)."]}